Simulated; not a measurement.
{"formula": "La3Au2Ge2", "space_group": "C2/m", "property": "plasma frequency and Fermi velocity", "method": {"name": "r²SCAN", "program": "The DFT code and BoltzTraP2 26.3.1", "known_error": "In our tests on 28 metals, its plasma frequencies missed the measured ones by 13% in the median and were mostly too high, most of all in the magnets Fe and FeSn, at 1.7 and 2.6 times the measured."}, "notes": ["BoltzTraP2 interpolated the bands from 853 irreducible k-points. The sums over the Fermi surface are at 300 K, without spin–orbit coupling. The plasma frequency is Drude's, unscreened. All electrons are taken to have one mean free path λ, which isn't calculated. Correlations that make electrons heavier are left out."], "values": {"plasma_frequency_eV": 2.86, "rms_fermi_velocity_1e5_m_per_s": 3.04, "resistivity_times_mean_free_path_1e-16_ohm_m2": 20.2, "lowest_plasma_frequency_eV": 2.4, "highest_plasma_frequency_eV": 3.52, "resistivity_times_mean_free_path_along_best_axis_1e-16_ohm_m2": 14.0, "resistivity_times_mean_free_path_along_worst_axis_1e-16_ohm_m2": 26.9}, "structure": {"cell": {"a": 11.286, "b": 4.583, "c": 7.571, "beta": 109.08}, "sites": [["La", "2a", 0, 0, 0], ["La", "4i", 0.1737, 0, 0.6423], ["Au", "4i", 0.3221, 0, 0.0742], ["Ge", "4i", 0.4557, 0, 0.6447]], "relaxed_in": "r²SCAN", "starting_structure": "a calculated one from the Alexandria database"}, "ground_state": {"method": "r²SCAN", "program": "dft", "energy_above_hull_meV_per_atom": 56, "magnetic_order": "none"}, "notes_on_the_results": {"notes": ["The plasma frequency is 3.52 eV at 6° from c, 2.53 along b and 2.40 at 6° from the normal to the bc plane, with a root mean square of 2.86. On their own k-mesh, these sums have 0.89 states per eV and atom at the Fermi level.", "The resistivity times λ is 14.0 × 10⁻¹⁶ Ω m² at 2° from c, 25.2 at 2° from the normal to the bc plane and 26.9 along b, with a harmonic mean of 20.2."]}, "run_times": {"this_property": ["r²SCAN single point with band energies, 5 runs (7 atoms, 240 k-points): from 12 s (bands at 128 k-points) to 30 s (bands at 853 k-points) on 16 vCPUs (AMD EPYC), summing to 90 s.", "BoltzTraP2, band interpolation and Boltzmann transport, 3 runs (7 atoms, 5 bands): from 3 s (128 irreducible k-points) to 4 s (853 irreducible k-points) on 4 vCPUs (AMD EPYC), summing to 10 s.", "Together these used 25 vCPU-minutes."]}}